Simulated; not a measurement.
{"formula": "Ca2Fe3O8", "space_group": "P-1", "property": "magnetic moments under pressure", "method": {"name": "r²SCAN+U (U = 2.5 eV on Fe), from cells of slightly less and more volume with the shape and atoms relaxed, at 0 K", "program": "dft", "known_error": "In our tests of r²SCAN on three strongly magnetic metals, the net moment's fall with pressure was within 12% of the measured one in two of them, but three times too small in YFe₂, and in 29 crystals whose d ln m/d ln V was 1 or more, another meta-GGA found no magnetic order in half, and typically differed by a factor of two in the rest."}, "notes": ["The remaining notes are on the crystal's structure and ground state.", "r²SCAN+U can choose the wrong magnetic order, or give one to a crystal that really has none."], "caution": "The crystal's structure or ground state is in some doubt; see the notes after the results.", "structure": {"cell": {"a": 4.877, "b": 6.121, "c": 6.296, "alpha": 118.94, "beta": 107.22, "gamma": 90.92}, "sites": [["Ca", "2i", 0.1618, 0.7236, 0.4462], ["Fe", "1a", 0, 0, 0], ["Fe", "2i", 0.4938, 0.2711, 0.004], ["O", "2i", 0.0849, 0.1025, 0.7912], ["O", "2i", 0.0965, 0.6861, 0.8013], ["O", "2i", 0.3928, 0.1178, 0.1958], ["O", "2i", 0.4844, 0.6276, 0.2281]], "relaxed_in": "r²SCAN+U (U = 2.5 eV on Fe)", "starting_structure": "a calculated one from the Materials Project"}, "values": {"hydrostatic_bulk_modulus_GPa": 122}, "ground_state": {"method": "r²SCAN+U", "program": "dft", "energy_above_hull_meV_per_atom": 67, "magnetic_order": "antiferromagnetic"}, "notes_on_the_results": {"notes": ["With 2% less and more volume (steps of 0.02 in ln V), and the shape and atoms relaxed, in the same magnetic order, the pressure changes by +2.56 and −2.33 GPa, which is a bulk modulus of 122 GPa. Each 1% of volume changes a by 0.29%, b by 0.31% and c by 0.34%, and the angles too.", "The integral of the spin density's size, which is 0.93 μB per atom, changes by −0.55% when squeezed and by +0.56% when stretched, so d ln m/d ln V is 0.28.", "The remaining notes are on the crystal's structure and ground state.", "The crystal's relaxation began in space group C2/m with 13 atoms in the primitive cell, and didn't keep that symmetry.", "Another structure of this formula, one from the Materials Project in space group P-1 too, with much the same sites but 2% smaller in volume, lies 13 meV per atom below the crystal.", "The ground state's Fermi level lies about 0.2 eV below a gap of about 0.4 eV, with 2 holes between them for every 26 atoms.", "The crystal comes out as a metal with its U, which suits insulators: a U favours moments, and an order of charges or orbitals that would open a gap can be missed."]}, "run_times": {"this_property": ["r²SCAN+U relaxation in a fixed cell, 11 runs (26 atoms, 320 k-points, spin-polarised): from 96 s (4 steps) to 10 min (5 steps) on 16 vCPUs, summing to 57 min."]}}